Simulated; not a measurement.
{"stack_from_the_bottom_up": "ZrN(001) | Ir(111)", "subject": "The electrical resistance and the adhesion of a clean, sharp join of two conductors, as at the floor of a via in a chip's wiring.", "series": ["Sharp joins with ZrN(001) (what changes is the other conductor, and with it the match of the lattices)", "Sharp joins with Ir(111) (what changes is the other conductor, and with it the match of the lattices)"], "method": {"structure": "Plane-wave PAW r²SCAN in our DFT code, at 0 K, with a smooth cutoff centred on 570 eV and no spin–orbit coupling. The slab has 55 atoms and 32 Å², with vacuum beyond it and a dipole correction. Its crystals share one plane lattice, at which each bulk was relaxed along the normal. Each lead's outer planes keep that bulk's spacing, and the upper ones move as one block. The rest was relaxed with 28 k-points in the plane and 0.2 eV of Gaussian smearing, without spin.", "search": "The learned potentials PET-MAD-XS and PET-MAD proposed forms, in 360 relaxations and short anneals. Those varied each crystal's translation and twin, and the number of each lead's atoms at its face (by whole formula units), which come from or go to its bulk. 2 of 2 independent searches ended within 0.01 J/m² of PET-MAD's lowest. r²SCAN relaxed 3 forms, and the lowest that kept both leads' crystals whole is given. The faces, their terminations and orientation, and the repeat were chosen, and not searched. The interfaces were kept sharp, so mixing and reaction weren't tried.", "resistance": "Landauer transmission at zero bias between two semi-infinite perfect crystals, from plane-wave PAW DFT in our DFT code, in r²SCAN, PBEsol, LAK (the meta-GGA of Lebeda, Aschebrock and Kümmel) and PBEsol+SOC (with spin–orbit coupling), all on one structure. The junction's potential comes from a slab of 110 atoms, with about 15 Å or more of each crystal, k-points that span 38 Å or more, a Gaussian smearing of 0.1 eV and no search for lower electronic states. Each crystal's potential comes from a bulk run of its own. The plane waves fade out smoothly around 570 eV in r²SCAN, 480 eV in PBEsol, 570 eV in LAK and 480 eV in PBEsol+SOC. The conductance per area, G, is averaged over the electrons' energies at 300 K, with the atoms at rest, and is summed over 156 inequivalent k-points in r²SCAN, on a fixed mesh of 22×14. With G₁ and G₂ the perfect crystals' ballistic conductances, the specific resistance is 1/G − (1/G₁ + 1/G₂)/2, a formula that takes the arriving electrons' directions to be randomised. 1 fΩ m² is 10⁻¹⁵ Ω m².", "adhesion": "The work of adhesion parts two materials. A bare lead is left with a perfect, pure face, for which any atoms come from or go to its bulk. Each half keeps the stack's plane lattice, and was shaken and relaxed by r²SCAN, with no search for reconstructions. The energies are single points with 50 k-points and 0.15 eV of smearing, extrapolated to none, each with a search for lower electronic states, which tries other magnetic orders in r²SCAN only. PBEsol and RPBE use r²SCAN's structures, scaled evenly to their own mean volume of the two leads."}, "checks_and_errors": {"resistance": "This method missed its lab check. On sharp joins of 27 pairs of elemental metals, the main method differed from the resistances measured in cold, mostly sputtered multilayers by a factor of 1.8 on average, with 16 too high, and several off by over threefold. A magnet counted by a quarter of the sum of its two spins' resistances. Without the 4 pairs that mix most in those samples the mean factor was 1.6. Where two pairs' measurements differ by over 75%, it ordered them rightly 83% of the time. Through a layer of h-BN it was many orders of magnitude under the one measurement, whose transferred sheet may not have been in clean contact. We found no usable measurement for a conducting liner, a residue or a compound's join. As a second code, SIESTA with TBtrans repeated 88 of our smaller junctions in PBEsol, on the same structures and by the same formula. Of those, 53 had a liner or residue, and 81 were drawn at random. It gave no result on 2 more. It hadn't finished 2 more. Our DFT code's whole resistance differed from SIESTA's by a median 1.9%, and by at most 17%.", "adhesion": "Works of adhesion missed our lab check, on 12 similar pairs, nearly all with Cu. Clean cells at 0 K differed from the measurements, most of which were made hot, by 99% of their size on average (10 too high).", "our_tests_of_these_stacks": "In 12 stacks, longer leads with refined k-points moved the resistance by under 4%, but by 9% through graphene. In eight, denser k-points moved the work by under 1%. Relaxing 4 Å more of each lead moved the work by up to 3%, and the resistance by up to 4% in six joins and by 5, 9 and 21% through three crystalline films. In 12 joins drawn at random, a search of twice the effort from another seed found a form over 0.01 J/m² lower once, by 0.02 J/m². Another orientation can change both values far more. ", "limits": "A real join is often rough, mixed or contaminated. A small repeat has no widely spaced misfit dislocations, and fixes the crystals' orientation and strain."}, "layers_in_r²SCAN": {"lower ZrN": {"crystal": "rock salt", "surface_cells": 3, "principal_strains_in_the_plane_percent": [1.3, -0.6], "strain_along_the_normal_percent": -0.1}, "upper Ir": {"crystal": "fcc", "surface_cells": 5, "principal_strains_in_the_plane_percent": [0.6, -1.3], "strain_along_the_normal_percent": 0.2, "least_angle_between_its_closest_rows_of_metal_atoms_and_those_of_the_crystal_below_deg": 14}, "atoms_added_to_the_lower_and_the_upper_lead's_perfect_face": [0, 0]}, "resistance": {"by_method": {"r²SCAN": {"specific_resistance_fOhm_m2": 9.7, "conductance_per_fOhm_m2": 0.09583, "perfect_crystal's_ballistic_conductance_per_fOhm_m2": {"lower ZrN": 1.05, "upper Ir": 1.91}, "percent_of_channels_reflected": {"lower ZrN": 90.9, "upper Ir": 95.0}, "percent_that_must_reflect_for_want_of_a_channel_at_the_same_wavevector_of_this_cell": {"lower ZrN": 0.0, "upper Ir": 45.0}, "change_in_the_resistance_on_every_other_k_point_percent": -4.1}, "PBEsol": {"specific_resistance_fOhm_m2": 8.08, "conductance_per_fOhm_m2": 0.1134, "perfect_crystal's_ballistic_conductance_per_fOhm_m2": {"lower ZrN": 1.04, "upper Ir": 1.93}, "percent_of_channels_reflected": {"lower ZrN": 89.1, "upper Ir": 94.1}, "percent_that_must_reflect_for_want_of_a_channel_at_the_same_wavevector_of_this_cell": {"lower ZrN": 0.0, "upper Ir": 46.0}, "change_in_the_resistance_on_every_other_k_point_percent": -4.3}, "LAK": {"specific_resistance_fOhm_m2": 10.6, "conductance_per_fOhm_m2": 0.08791, "perfect_crystal's_ballistic_conductance_per_fOhm_m2": {"lower ZrN": 1.05, "upper Ir": 1.88}, "percent_of_channels_reflected": {"lower ZrN": 91.6, "upper Ir": 95.3}, "percent_that_must_reflect_for_want_of_a_channel_at_the_same_wavevector_of_this_cell": {"lower ZrN": 0.0, "upper Ir": 44.0}, "change_in_the_resistance_on_every_other_k_point_percent": -4.4}, "PBEsol+SOC": {"specific_resistance_fOhm_m2": 8.24, "conductance_per_fOhm_m2": 0.1111, "perfect_crystal's_ballistic_conductance_per_fOhm_m2": {"lower ZrN": 1.03, "upper Ir": 1.84}, "percent_of_channels_reflected": {"lower ZrN": 89.2, "upper Ir": 94.0}, "percent_that_must_reflect_for_want_of_a_channel_at_the_same_wavevector_of_this_cell": {"lower ZrN": 0.0, "upper Ir": 44.0}, "change_in_the_resistance_on_every_other_k_point_percent": 1.6}}, "range_across_methods_as_percent_of_their_mean": 27.8, "what_it_adds_to_a_via_of_10_by_10_nm_in_r²SCAN_ohm": 97.0, "specific_resistance_if_the_join_scattered_every_electron_at_random_from_r²SCAN's_leads_fOhm_m2": 0.738}, "adhesion": {"lower ZrN | upper Ir": {"work_of_adhesion_J_m2": {"r²SCAN": 3.14, "PBEsol": 2.77, "RPBE": 2.25}, "work_functions_of_the_parted_faces_in_r²SCAN_eV": {"lower half": 2.13, "upper half": 5.57}}}, "the_last_work_in_two_codes_by_r²SCAN_on_the_relaxation's_k_points_J_m2": {"VASP": 3.16, "our DFT code": 3.11}, "with_copper_for_comparison": {"ZrN(001) | Cu(111)": {"specific_resistance_fOhm_m2": {"r²SCAN": 1.94, "PBEsol": 1.82, "LAK": 1.97}, "work_of_adhesion_J_m2": {"r²SCAN": 1.6, "PBEsol": 1.58, "RPBE": 0.95}}, "Cu(111) | Ir(111)": {"specific_resistance_fOhm_m2": {"r²SCAN": 0.486, "PBEsol": 0.488, "LAK": 0.503, "PBEsol+SOC": 0.496}, "work_of_adhesion_J_m2": {"r²SCAN": 3.39, "PBEsol": 3.57, "RPBE": 2.62}}}, "bonds_and_charges_in_r²SCAN": {"lower ZrN | upper Ir": {"spacing_of_the_two_first_layers_A": 2.7, "their_ranges_of_heights_A": [0.58, 0.02], "pairs_of_the_two_materials": {"N-Ir": {"shortest_A": 3.2}, "Zr-Ir": {"shortest_A": 2.7, "within_3.43_A": {"per_nm2": 28.3, "mean_A": 2.91}}}, "atoms_at_the_interface": {"lower ZrN": {"N": {"atoms": 3, "mean_bader_charge_e": -1.78}, "Zr": {"atoms": 3, "mean_bader_charge_e": 2.06}}, "upper Ir": {"Ir": {"atoms": 5, "mean_bader_charge_e": -0.38}}}}, "the leads' deeper relaxed planes": {"lower ZrN": {"N": {"atoms": 6, "mean_bader_charge_e": -1.93}, "Zr": {"atoms": 6, "mean_bader_charge_e": 2.11}}, "upper Ir": {"Ir": {"atoms": 10, "mean_bader_charge_e": 0.01}}}, "net_bader_charge_e_per_nm2": {"lower ZrN": 5.7, "upper Ir": -5.7}}, "structure": {"about": "The relaxed slab. Its first 12 atoms and its next 10 are perfect crystal, which the lower and the upper lead continue.", "cell_A": [[4.6476, 0.0, 0.0], [-2.3238, 6.8381, 0.0], [0.0, 0.0, 34.0]], "atoms_A": [["N", 2.324, 0.0, 8.79], ["N", 0.0, 2.279, 8.79], ["N", 2.324, 4.559, 8.79], ["Zr", 0.0, 0.0, 8.79], ["Zr", 2.324, 2.279, 8.79], ["Zr", 0.0, 4.559, 8.79], ["N", 0.0, 0.0, 6.5], ["N", 2.324, 2.279, 6.5], ["N", 0.0, 4.559, 6.5], ["Zr", 2.324, 0.0, 6.5], ["Zr", 0.0, 2.279, 6.5], ["Zr", 2.324, 4.559, 6.5], ["Ir", -1.173, 5.043, 25.194], ["Ir", 1.151, 3.675, 25.194], ["Ir", 3.475, 2.308, 25.194], ["Ir", 1.151, 0.94, 25.194], ["Ir", 1.151, 6.411, 25.194], ["Ir", 1.918, 5.043, 27.418], ["Ir", -0.405, 3.675, 27.418], ["Ir", 1.918, 2.308, 27.418], ["Ir", 4.242, 0.94, 27.418], ["Ir", -0.405, 6.411, 27.418], ["N", 0.005, 0.001, 15.546], ["N", 2.317, 2.279, 15.543], ["N", 0.004, 4.558, 15.546], ["Zr", 2.289, -0.005, 16.122], ["Zr", 0.061, 2.28, 16.111], ["Zr", 2.296, 4.563, 16.124], ["N", 2.324, 0.0, 13.37], ["N", -0.001, 2.279, 13.372], ["N", 2.324, 4.559, 13.37], ["Zr", 4.643, -0.001, 13.477], ["Zr", 2.33, 2.279, 13.477], ["Zr", -0.003, 4.56, 13.477], ["N", 0.0, 0.0, 11.128], ["N", 2.323, 2.279, 11.127], ["N", 0.0, 4.559, 11.128], ["Zr", 2.323, 0.0, 11.04], ["Zr", 0.001, 2.279, 11.041], ["Zr", 2.324, 4.558, 11.04], ["Ir", -1.159, 5.068, 18.524], ["Ir", 1.178, 3.648, 18.541], ["Ir", 3.498, 2.312, 18.522], ["Ir", 1.178, 0.963, 18.541], ["Ir", 1.165, 6.385, 18.521], ["Ir", 1.947, 5.039, 20.772], ["Ir", -0.392, 3.675, 20.764], ["Ir", 1.931, 2.307, 20.78], ["Ir", 4.256, 0.94, 20.763], ["Ir", -0.376, 6.414, 20.771], ["Ir", 0.384, 5.041, 22.986], ["Ir", 2.707, 3.676, 22.995], ["Ir", 0.383, 2.308, 22.999], ["Ir", 2.707, 0.941, 22.995], ["Ir", -1.939, 6.414, 22.985]]}, "run_times": ["r²SCAN relaxation of a bulk crystal, in our DFT code (2 atoms): 8 s on 16 vCPUs (AMD EPYC).", "r²SCAN relaxation of a bulk crystal, in our DFT code (1 atoms): 6 s on 8 vCPUs (AMD EPYC).", "r²SCAN relaxation of the bulk crystals on their common plane lattice, in our DFT code (2 atoms): 35 s on 16 vCPUs (AMD EPYC).", "search for the stack's forms with the learned potentials PET-MAD-XS and PET-MAD, 2 runs (55 atoms): 299 to 308 s each on 16 vCPUs (AMD EPYC).", "r²SCAN relaxation of the stack, in our DFT code, 3 runs (55 atoms): 519 to 778 s each on 16 vCPUs (Intel Xeon).", "r²SCAN single point, in our DFT code, 3 runs (25 to 55 atoms): 339 to 1,719 s each on 16 vCPUs (AMD EPYC).", "r²SCAN relaxation of one of the parted halves, in our DFT code, 2 runs (25 to 30 atoms): 105 to 120 s each on 16 vCPUs (Intel Xeon).", "PBEsol relaxation of a bulk crystal, in our DFT code (2 atoms): 8 s on 16 vCPUs (Intel Xeon).", "PBEsol relaxation of a bulk crystal, in our DFT code (1 atoms): 5 s on 8 vCPUs (AMD EPYC).", "PBEsol single point, in our DFT code, 3 runs (25 to 55 atoms): 128 to 567 s each on 16 vCPUs (AMD EPYC 9R45, Intel Xeon, Intel Xeon 6975P-C).", "RPBE relaxation of a bulk crystal, in our DFT code (2 atoms): 17 s on 16 vCPUs (Intel Xeon).", "RPBE relaxation of a bulk crystal, in our DFT code (1 atoms): 5 s on 8 vCPUs (AMD EPYC).", "RPBE single point, in our DFT code, 3 runs (25 to 55 atoms): 167 to 411 s each on 16 vCPUs (AMD EPYC, Intel Xeon).", "r²SCAN transmission in our DFT code (110 atoms): 54 s on one H100.", "PBEsol transmission in our DFT code (110 atoms): 40 s on one H100.", "LAK transmission in our DFT code (110 atoms): 65 s on one H100.", "PBEsol+SOC transmission in our DFT code (110 atoms): 162 s on one H100."]}